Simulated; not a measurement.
{"formula": "C26H24N2NiO2S4", "space_group": "P-1", "property": "effective masses", "method": {"name": "r²SCAN+rVV10 without spin–orbit coupling or phonons, as the bare bands' conductivity masses, averaged over each edge's carriers at 300 K", "program": "The DFT code and BoltzTraP2 26.3.1"}, "notes": ["A carrier's mass is the harmonic mean over directions.", "The distance to the next band is the least at one k-point, among the states within 0.1 eV of the edge.", "A density-of-states mass gives the effective density of states at 300 K, and can lie under the conductivity mass where a band isn't parabolic.", "Values are capped at 50 mₑ. A heavier mass is only rough, and the interpolation's noise can make it far too light.", "Coordinates of k are in the reciprocal axes of the conventional cell."], "caution": "Some of these results are doubtful; see the notes after them.", "values": {"electron_mass_mₑ": 37, "electron_masses_by_direction_mₑ": {"at 17° from [110]": 14, "at 21° from [1−10]": "over 50", "at 2° from the normal to the ab plane": "over 50"}, "electron_density_of_states_mass_mₑ": 16, "effective_density_of_conduction_states_at_300_K_per_cm3": 1.6e+21, "conduction_bottom_at": "near k = (0.27, −0.33, 0.34)", "distance_to_the_next_conduction_band_eV": 0.15, "hole_mass_mₑ": 6.4, "hole_masses_by_direction_mₑ": {"at 2° from a": 2.9, "at 5° from b": 8.5, "normal to the ab plane": "over 50"}, "hole_density_of_states_mass_mₑ": 5.2, "effective_density_of_valence_states_at_300_K_per_cm3": 3e+20, "valence_top_at": "zone-boundary point k = (0, 0.5, 0.5)", "distance_to_the_next_valence_band_eV": 0.25}, "structure": {"cell": {"a": 6.106, "b": 6.628, "c": 15.101, "alpha": 79.1, "beta": 84.43, "gamma": 86.52}, "sites": [["N", "2i", 0.4552, 0.7724, 0.1432], ["H", "2i", 0.0259, 0.7266, 0.3415], ["H", "2i", 0.0748, 0.6508, 0.506], ["H", "2i", 0.1046, 0.5138, 0.8267], ["H", "2i", 0.1574, 0.7722, 0.6621], ["H", "2i", 0.1473, 0.8718, 0.1931], ["H", "2i", 0.2595, 0.167, 0.394], ["H", "2i", 0.259, 0.6279, 0.0694], ["H", "2i", 0.2549, 0.175, 0.5515], ["H", "2i", 0.305, 0.0972, 0.7151], ["H", "2i", 0.3554, 0.0498, 0.1813], ["H", "2i", 0.4342, 0.6984, 0.5594], ["H", "2i", 0.5057, 0.4898, 0.1004], ["Ni", "1a", 0, 0, 0], ["C", "2i", 0.0068, 0.7076, 0.6958], ["C", "2i", 0.0201, 0.4259, 0.2184], ["C", "2i", 0.183, 0.749, 0.3653], ["C", "2i", 0.2103, 0.7068, 0.4574], ["C", "2i", 0.1968, 0.2595, 0.3345], ["C", "2i", 0.2384, 0.464, 0.2024], ["C", "2i", 0.3192, 0.8877, 0.2039], ["C", "2i", 0.3563, 0.8211, 0.3026], ["C", "2i", 0.3668, 0.5834, 0.1243], ["C", "2i", 0.3658, 0.1506, 0.9046], ["C", "2i", 0.412, 0.7348, 0.4877], ["C", "2i", 0.413, 0.197, 0.5746], ["C", "2i", 0.4402, 0.1547, 0.6666], ["O", "2i", 0.3493, 0.3605, 0.2732], ["S", "2i", 0.2129, 0.2589, 0.9868], ["S", "2i", 0.2468, 0.9285, 0.8942]], "relaxed_in": "r²SCAN+rVV10", "starting_structure": "a measured one from the Crystallography Open Database"}, "ground_state": {"method": "r²SCAN+rVV10", "program": "dft", "energy_above_hull_meV_per_atom": 216, "magnetic_order": "none"}, "notes_on_the_results": {"notes": ["Electrons, whose edge lies at a point near k = (0.27, −0.33, 0.34): 13.7 mₑ at 17° from [110], 150 at 21° from [1−10] and 1600 at 2° from the normal to the ab plane, with a harmonic mean of 37.3. Their density-of-states mass, with all bands and valleys, is 15.7 mₑ. At the edge's own wavevector, the next band lies 0.40 eV higher. Among the states within 0.1 eV of the edge, that vertical distance falls to about 0.15 eV.", "Holes, whose edge lies at the zone-boundary point k = (0, 0.5, 0.5): 2.87 mₑ at 2° from a, 8.47 at 5° from b and 51000 normal to the ab plane, with a harmonic mean of 6.42. Their density-of-states mass, with all bands and valleys, is 5.22 mₑ. At the edge's own wavevector, the next band lies 0.36 eV lower. Among the states within 0.1 eV of the edge, that vertical distance falls to about 0.25 eV.", "HSE06 puts the conduction bottom at zone-boundary point k = (0, 0.5, 0), so the electrons' masses may differ from these.", "HSE06 puts the valence top at zone-boundary point k = (0, 0.5, 0), so the holes' masses may differ from these.", "The gap of these bands, 1.80 eV, is well under HSE06's with spin–orbit coupling, 3.36, so their edges may be other states than the real ones, or have other shapes.", "The remaining notes are on the crystal's structure and ground state.", "The crystal's relaxation moved far from the starting structure.", "Its volume ends 9% smaller than in the measured structure from which it began. The calculation leaves out thermal and zero-point expansion.", "In our tests on crystals of molecules, so narrow a gap in r²SCAN+rVV10 was typically 40 to 50% narrower than HSE06's."], "on_the_method": {"known_error": "We have no test on crystals of molecules or on bands as narrow as its electrons' and holes', whose masses depend strongly on the functional, and whose real carriers often hop as small polarons."}}, "run_times": {"this_property": ["r²SCAN+rVV10 single point with band energies, 5 runs (59 atoms, 18 k-points): from 5 s (bands at 1 k-point) to 91 s (bands at 320 k-points) on 16 vCPUs, summing to 3.5 min.", "BoltzTraP2, band interpolation and Boltzmann transport (59 atoms, 5 bands, 225 irreducible k-points): 2 s on 4 vCPUs (AMD EPYC).", "Together these used 57 vCPU-minutes."]}}